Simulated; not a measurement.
{"formula": "Rb2TlGa3F12", "space_group": "R-3m", "property": "effective masses", "method": {"name": "r²SCAN without spin–orbit coupling or phonons, as the bare bands' conductivity masses, averaged over each edge's carriers at 300 K", "program": "The DFT code and BoltzTraP2 26.3.1", "known_error": "We have no test on bands as narrow as its holes', whose masses depend strongly on the functional, and whose real carriers often hop as small polarons, while in our tests the electrons' masses of 12 semiconductors were 8% off HSE06's."}, "notes": ["A carrier's mass is the harmonic mean over directions.", "The distance to the next band is the least at one k-point, among the states within 0.1 eV of the edge.", "Spin–orbit coupling on its heavy atoms can change the masses markedly.", "Coordinates of k are in the reciprocal axes of the conventional cell.", "The remaining notes are on the crystal's structure and ground state.", "Without spin–orbit coupling, the gap in r²SCAN of a halide of Tl or Pb is typically about 10% too narrow."], "caution": "Some of these results are doubtful; see the notes after them.", "structure": {"cell": {"a": 7.334, "c": 18.236}, "sites": [["Rb", "6c", 0, 0, 0.3818], ["Tl", "3a", 0, 0, 0], ["Ga", "9d", 0.5, 0, 0.5], ["F", "18h", 0.128, 0.872, 0.1506], ["F", "18h", 0.1401, 0.8599, 0.7352]], "relaxed_in": "r²SCAN", "starting_structure": "a calculated one from the Alexandria database"}, "values": {"electron_mass_mₑ": 1.5, "electron_masses_by_direction_mₑ": {"in the ab plane": 1.0, "along c": 37}, "electron_density_of_states_mass_mₑ": 2.9, "effective_density_of_conduction_states_at_300_K_per_cm3": 1.3e+20, "conduction_bottom_at": "Γ", "distance_to_the_next_conduction_band_eV": 1.46, "hole_mass_mₑ": 7.9, "hole_masses_by_direction_mₑ": {"in the ab plane": 5.9, "along c": 26}, "hole_density_of_states_mass_mₑ": 17, "effective_density_of_valence_states_at_300_K_per_cm3": 1.7e+21, "valence_top_at": "near k = (0.28, 0.39, 0.56)", "distance_to_the_next_valence_band_eV": 1.78}, "ground_state": {"method": "r²SCAN", "program": "dft", "energy_above_hull_meV_per_atom": 13, "magnetic_order": "none"}, "notes_on_the_results": {"notes": ["HSE06 puts the valence top near k = (0.2, 0.4, 1), so the holes' masses may differ from these.", "With spin–orbit coupling the conduction bottom is at the zone-boundary point k = (0, 0, 1.5), so the electrons' masses may differ from these."]}, "run_times": {"this_property": ["r²SCAN single point with band energies, 2 runs (18 atoms, 3×3×3 k-mesh): 9 s (bands at 2 k-points) and 19 s (bands at 32 k-points) on 4 vCPUs (Intel Xeon).", "r²SCAN single point with band energies, 4 runs (18 atoms, 3×3×3 k-mesh): from 7 s (bands at 197 k-points) to 35 s (bands at 157 k-points) on 16 vCPUs, summing to 89 s.", "BoltzTraP2, band interpolation and Boltzmann transport (18 atoms, 2 bands, 346 irreducible k-points): 3 s on 4 vCPUs (AMD EPYC).", "Together these used 26 vCPU-minutes."]}}